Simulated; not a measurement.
{"formula": "Ni2HfSnO6", "space_group": "R3", "property": "lattice thermal conductivity", "of": {"temperature_K": 600}, "method": {"name": "the phonons' Boltzmann equation with three-phonon, four-phonon and isotope scattering but none by spins, and wave-like tunnelling between branches, on forces from r²SCAN+U", "program": "The DFT code, phono3py 4.13 and FourPhonon 1.3, with our own scripts for the force constants", "known_error": "In our test of r²SCAN near 300 K on 44 crystals that are bonded in three dimensions, it lay typically 13% above single crystals' measured values and 50% above polycrystals', and one in ten was off by a factor of 2. None of those was a metal or a magnet, or held hydrogen."}, "notes": ["The crystal is taken as perfectly ordered, and any mixing of its elements on one kind of site, as in a solid solution, would usually lower the conductivity, and greatly if their masses differ widely.", "The conductivity is a mean over directions, for the perfect lattice as it is at 0 K, whether or not that survives to this temperature.", "The force constants were fitted to the forces in 142 randomly displaced supercells, with Born charges found by perturbation theory with PBEsol+U, on the crystal as relaxed in that, with a U of 6.2 eV on Ni.", "The forces are those of the ferrimagnetic state that was calculated, at 0 K. Heat that the spins carry is left out, and so is their scattering of phonons. That scattering would lower the lattice's part, above all where the spins are disordered. In our test at 300 K, MnF₂, MnO and MnTe, and NiO and Fe₂O₃ with a U, came out at 0.7 to 1.4 times their measured conductivities, but Cr₂O₃ at 3.4 times.", "The strongest bonds set the cubic forces' share, which says little of a loosely held atom.", "The carriers' medians are weighted by the heat that each mode carries, and that of the free path needn't be the product of the other two. These medians follow whichever modes still carry the heat, so more scattering can raise them.", "Branches are counted from the lowest at each wavevector.", "The phonons' mesh has 1,089 wavevectors, and a listed mode's share of the heat is that of all its equivalent wavevectors together. The modes nearest Γ also stand for the longer waves that the mesh misses, so their shares, and those of the lowest frequencies, depend on the mesh.", "Tunnelling between branches is in the conductivity, and is left out of the shares of the heat and of the medians.", "An element's sites are numbered in the order in which the structure lists them.", "The heat capacity and the diffusivity too are the vibrations' alone.", "Wavevectors q are in the reciprocal axes of the conventional cell.", "The values leave out spin–orbit coupling.", "The remaining notes are on the crystal's structure and ground state.", "In our tests on oxides of divalent Mn or Ni, the gap in r²SCAN with a U was mostly too narrow, by up to 1.8 eV.", "r²SCAN+U can choose the wrong magnetic order, or give one to a crystal that really has none."], "structure": {"cell": {"a": 5.216, "c": 14.177}, "sites": [["Ni", "3a", 0, 0, 0], ["Ni", "3a", 0, 0, 0.4973], ["Hf", "3a", 0, 0, 0.2036], ["Sn", "3a", 0, 0, 0.7012], ["O", "9b", 0.032, 0.6687, 0.2679], ["O", "9b", 0.0318, 0.3608, 0.7666]], "relaxed_in": "r²SCAN+U (U = 2.4 eV on Ni)", "starting_structure": "a calculated one from the Alexandria database"}, "values": {"conductivity_W_per_m_K": 6.2, "conductivity_by_axis_W_per_m_K": {"a": 6.0, "b": 6.0, "c": 6.7}, "isotopically_pure_conductivity_W_per_m_K": 6.2, "conductivity_in_100_nm_grains_W_per_m_K": 3.9, "conductivity_by_axis_within_one_100_nm_grain_W_per_m_K": {"a": 3.8, "b": 3.8, "c": 4.0}, "frequency_below_which_heat_is_carried_in_100_nm_grains_cm-1": {"50%": 79, "90%": 205}, "percent_of_heat_by_the_lowest_three_branches_in_100_nm_grains": 84, "lattice_thermal_diffusivity_mm2_per_s": 1.8, "isochoric_heat_capacity_MJ_per_m3_K": 3.46, "heat_carriers": {"median_free_path_nm": 55, "median_speed_km_per_s": 3.2, "median_lifetime_ps": 12, "percent_of_heat_capacity_that_carries_half_the_heat": 0.4}, "frequency_below_which_heat_is_carried_cm-1": {"50%": 60, "90%": 124}, "percent_of_heat_by_frequency_cm-1": {"0 to 25": 9, "25 to 50": 35, "50 to 75": 22, "75 to 100": 18, "100 to 125": 6, "125 to 150": 1, "150 to 175": 1, "175 to 200": 1, "200 to 225": 2, "over 225": 4}, "percent_of_heat_by_branch": {"1": 40, "2": 23, "3": 28, "4": 1, "5": 1, "6": 1, "7 to 30": 7}, "modes_that_carry_the_most_heat": [{"branch": 3, "at": "q = (1/11, 0, 0)", "equivalent_wavevectors": 6, "frequency_cm-1": 43, "speed_km_per_s": 6.3, "lifetime_ps": 31, "percent_of_heat": 7.0}, {"branch": 1, "at": "q = (1/11, 0, 0)", "equivalent_wavevectors": 6, "frequency_cm-1": 22, "speed_km_per_s": 3.3, "lifetime_ps": 94, "percent_of_heat": 5.9}, {"branch": 1, "at": "q = (1/11, 0, 1/3)", "equivalent_wavevectors": 6, "frequency_cm-1": 32, "speed_km_per_s": 3.1, "lifetime_ps": 92, "percent_of_heat": 5.2}, {"branch": 1, "at": "q = (0, 1/11, 1/3)", "equivalent_wavevectors": 6, "frequency_cm-1": 33, "speed_km_per_s": 3.2, "lifetime_ps": 76, "percent_of_heat": 4.5}, {"branch": 3, "at": "q = (0, 0, 1/3)", "equivalent_wavevectors": 2, "frequency_cm-1": 47, "speed_km_per_s": 5.8, "lifetime_ps": 44, "percent_of_heat": 4.0}, {"branch": 2, "at": "q = (1/11, 0, 0)", "equivalent_wavevectors": 6, "frequency_cm-1": 25, "speed_km_per_s": 3.6, "lifetime_ps": 37, "percent_of_heat": 2.8}, {"branch": 3, "at": "q = (1/11, 0, 1/3)", "equivalent_wavevectors": 6, "frequency_cm-1": 64, "speed_km_per_s": 6.0, "lifetime_ps": 12, "percent_of_heat": 2.5}, {"branch": 2, "at": "q = (0, 1/11, 1/3)", "equivalent_wavevectors": 6, "frequency_cm-1": 35, "speed_km_per_s": 3.3, "lifetime_ps": 37, "percent_of_heat": 2.3}], "heat_capacity_weighted_anharmonic_linewidth_percent_of_frequency": 3.5, "cubic_forces_at_classical_thermal_displacements_percent_of_harmonic": 22, "four_phonon_percent_of_heat_carrying_phonons_scattering": 6, "tunnelling_percent_of_conductivity": 7}, "ground_state": {"method": "r²SCAN+U", "program": "dft", "energy_above_hull_meV_per_atom": 44, "magnetic_order": "ferrimagnetic"}, "notes_on_the_results": {"notes": ["The conductivity would be 6% higher without four-phonon scattering, and unchanged in the relaxation-time approximation.", "Our own correction for the longest sound waves, which phono3py's mesh samples poorly, gives 15% of the conductivity.", "The grains' walls are taken to scatter every phonon. The conductivity in grains includes 0.44 W/(m K) of tunnelling, which was calculated again with the walls' scattering added to the modes' widths. The values by axis within one grain include tunnelling.", "Tunnelling isn't calculated again for the mean values without four-phonon scattering and with one isotope of each element, but is held at 0.44 W/(m K).", "By the fitted force constants, the lowest optical mode at Γ is 153 cm⁻¹, moving the atoms mostly along c, with 42% of its kinetic energy on Ni (36% on Ni2), 39% on Hf and 16% on Sn; and the lowest mode of the waves that double the cell, at q = (0, 1/2, 1), is 92 cm⁻¹, with 58% of its kinetic energy on Hf, 22% on Sn and 11% on Ni. A mode can be low because its atoms are heavy, so these shares needn't show which atom is held most loosely.", "A separate calculation of its harmonic spectrum, by frozen waves, found no imaginary mode at its own wavevectors.", "The remaining notes are on the crystal's structure and ground state.", "Its opposed Ni moments are equal, as in an antiferromagnet, and it counts as ferrimagnetic only because no symmetry relates their sites."]}, "run_times": {"this_property": ["Drawing of randomly displaced supercells: 1 s on 4 vCPUs (AMD EPYC).", "r²SCAN+U single point, 110 runs (spin-polarised): from 8 s (50 atoms, 6 k-points) to 45 s (50 atoms, 12 k-points) on 16 vCPUs, summing to 25 min.", "r²SCAN+U single point, 36 runs (30 atoms, spin-polarised): from 37 s to 60 s (both of those: 12 k-points) on 4 vCPUs (Intel Xeon), summing to 29 min.", "PBEsol+U single point, 2 runs (10 atoms, spin-polarised): 8 s (98 k-points) and 13 s (7×7×7 k-mesh) on 4 vCPUs (AMD EPYC).", "PBEsol+U relaxation (10 atoms, 98 k-points, spin-polarised, 5 steps): 26 s on 4 vCPUs (Intel Xeon).", "PBEsol+U single point with band energies (10 atoms, 7×7×7 k-mesh, bands at 92 k-points, spin-polarised): 14 s on 16 vCPUs (AMD EPYC).", "PBEsol+U single point with band energies (10 atoms, 7×7×7 k-mesh, bands at 33 k-points, spin-polarised): 35 s on 4 vCPUs (Intel Xeon).", "PBEsol+U DFPT permittivity and Born charges with their ground state (10 atoms, 98 k-points, further k-points of its own for the field's response, spin-polarised): 19 s on 16 vCPUs (AMD EPYC).", "phono3py and FourPhonon, phonon Boltzmann transport with three-phonon scattering and randomly sampled four-phonon processes, after a fit of force constants to given forces (10 atoms, 1,089 three-phonon q-points): 4.4 min on 16 vCPUs (AMD EPYC).", "Together these used 10 vCPU-hours."]}}